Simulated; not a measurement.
{"formula": "Cd3(AsO4)2", "space_group": "P2_1/c", "property": "point defect", "of": {"defect": "F on O's site", "site": ["O", "4e", 0.1204, 0.5624, 0.1089]}, "method": {"name": "r²SCAN supercell at one k-point, searched from several starting structures in PBEsol, corrected for its size, and set against HSE06's band edges", "program": "VASP 6.6.1, with our DFT code for the band edges and the permittivity, and pydefect 0.10.1 for the correction"}, "notes": ["The remaining notes are on the crystal's structure and ground state.", "The gap of an oxide of Zn, Cd, In or tetravalent Sn in r²SCAN is often half the real one."], "caution": "Some of these results are doubtful; see the notes after them.", "values": {"host_band_gap_eV": 3.5, "stable_charges": [1, -1], "transition_levels": [{"charges": "+1/-1", "above_valence_band_eV": 2.91, "below_conduction_band_eV": 0.6}], "formation_energy_with_fermi_level_at_valence_band_top_eV": {"+1": -1.71, "-1": 4.11}, "formation_energy_with_fermi_level_in_mid_gap_eV": 0.05, "growth_for_these_energies": {"favours_the_defect": "most", "chemical_potentials_from_elements_at_0_K_eV": {"F": -3.53, "O": -1.85}, "in_equilibrium_with": ["solid As₂O₃ from the Materials Project", "solid Cd₃As₂O₆ (structure by analogy)", "solid Cd₂(AsO₄)F from the Materials Project"]}}, "structure": {"cell": {"a": 9.283, "b": 12.048, "c": 6.634, "beta": 98.36}, "sites": [["Cd", "4e", 0.0513, 0.1165, 0.1557], ["Cd", "4e", 0.2817, 0.0809, 0.666], ["Cd", "4e", 0.356, 0.692, 0.6305], ["As", "4e", 0.082, 0.6366, 0.8922], ["As", "4e", 0.3931, 0.0877, 0.187], ["O", "4e", 0.0764, 0.2043, 0.5972], ["O", "4e", 0.0787, 0.5669, 0.6697], ["O", "4e", 0.1204, 0.5624, 0.1089], ["O", "4e", 0.2115, 0.7345, 0.8759], ["O", "4e", 0.2644, 0.0761, 0.9812], ["O", "4e", 0.2921, 0.1341, 0.3617], ["O", "4e", 0.47, 0.5383, 0.7518], ["O", "4e", 0.477, 0.6813, 0.3457]], "relaxed_in": "r²SCAN", "starting_structure": "a measured one from the Crystallography Open Database"}, "ground_state": {"method": "r²SCAN", "program": "our DFT code", "energy_above_hull_meV_per_atom": 0, "magnetic_order": "none"}, "notes_on_the_results": {"notes": ["Charges from +1 to −1 were calculated, in a supercell of 104 atoms whose images lie 10.6 Å apart. There, at one mean-value k-point, away from Γ, VASP relaxed 13 defect structures with PBEsol, and then, with r²SCAN, the best at each charge that the defect held. A relaxation stops, often at its first step in the second functional, once it is predicted to gain under 4 meV more in the first or 8 meV in the second, and that gain is counted. One that runs out of steps may have up to 50 meV left. The size correction (after Kumagai and Oba) uses a static permittivity of 10.3 to 11.6 by axis. Of three sites it is on the one that is lowest at a charge of +1, by 0.27 and 0.42 eV in PBEsol. Its other charges were started only there, and on another site its levels may differ. Of the eight sites that O has, only three were calculated.", "Aligned by the mean electrostatic potential, HSE06's valence-band top lies 0.76 eV below r²SCAN's, and its conduction-band bottom 0.39 eV above r²SCAN's, whose gap is 2.36 eV with the supercell's settings. Unless it is said below, a deep level stays put while those edges move, so its depth changes by that edge's shift.", "The level (+1/−1) takes more than one electron at once (negative U), and there the charge 0 lies 0.56 eV higher by a hydrogen-like estimate.", "At a charge of +1, it has 1 As at 1.74 Å, where O had 1 As at 1.69 Å and 1 Cd at 2.28 Å (of which 1 Cd is now 2.89 Å away), and lies 0.4 Å off the site, and one Cd atom has moved 0.8 Å away from the defect's site. At a charge of −1, it has 3 Cd at 2.29 to 2.39 Å, 1 As at 2.71 Å and 2 O at 2.76 Å, where O had 1 As at 1.69 Å and 2 Cd at 2.28 to 2.47 Å, and lies 1.5 Å off the site, and one O atom has moved 0.8 Å away from the defect's site.", "F₂ and O₂ are taken as no richer than at 1000 K and 1 bar, and all else is at 0 K. With the Fermi level less than 1.71 eV above the valence-band top its energy is below zero, so it would form until it had pushed the Fermi level back.", "Only the nearest neighbours are listed, so longer bonds may be left out. HSE06 often makes so wide a gap too narrow, by a few tenths of an eV or, in the widest, by over 2 eV, so levels may lie further from one edge or both than is given, and one just inside the true gap may be missed. The edges' error also passes into the formation energies of charged states, and of those with a shallow or localised carrier."], "on_the_method": {"known_error": "Twenty donors' levels were 0.15 eV from measured ones on average, but the seven deeper than 0.1 eV were 0.4 off and the worst 1.4; formation energies were 0.5 eV off for Schottky and Frenkel pairs, nearly all in halides, and a like calculation of neutral oxygen vacancies was 0.8 eV off."}}, "run_times": {"this_property": ["Our DFT code, r²SCAN single point (52 atoms, 12 k-points): 28 s on 4 vCPUs (AMD EPYC).", "Our DFT code, HSE06 single point with band energies (52 atoms, 12 k-points, bands at 1 k-point): 5.1 min on 32 vCPUs (AMD EPYC).", "Our DFT code, r²SCAN single point with band energies (52 atoms, 45 k-points, bands at 4 k-points): 31 s on 16 vCPUs (AMD EPYC).", "Our DFT code, r²SCAN DFPT Γ-point phonons, permittivity and Born charges with their ground state (52 atoms, 24 k-points, further k-points of its own for the field's response): 10 min on 16 vCPUs (AMD EPYC).", "pydefect, finite-size charge corrections, 12 runs: 2 to 4 s each on 4 vCPUs (AMD EPYC), summing to 36 s.", "Its runs, timed or not, include those on the perfect crystal, and any on an element, but not those behind its hull of competing phases."]}}